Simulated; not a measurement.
{"formula": "WTe2", "space_group": "P2_1/m", "property": "one free layer's structure and bands, and the energy to peel it off the crystal", "method": {"name": "r²SCAN+rVV10", "program": "dft", "known_error": "In our tests its exfoliation energies lay within the wide scatter of measurements for three crystals and 35% under the one measurement for a fourth, and of gapless layers only graphene has been compared, whose work function it put 0.3 eV too low."}, "notes": ["The layer's values leave out spin–orbit coupling.", "The shortest contact between the crystal's layers is Te–Te.", "The layer was relaxed with about 14 Å of vacuum between its images, keeping its symmetry, and wasn't tested for distortions or unstable vibrations. Its cell is converged to about 0.3% by its stress, with any steps made between relaxations in fixed cells.", "The space group and the ground state are the bulk crystal's, as are the sizes of the errors in the later notes, though their warnings about the method hold for the layer too."], "caution": "Some of these results are doubtful; see the notes after them.", "values": {"exfoliation_energy_meV_per_Å2": 21.1, "exfoliation_energy_meV_per_atom": 77, "layer_band_gap_eV": 0.0, "layer_states_at_fermi_level_per_eV_per_atom": 0.13, "layer_band_overlap_eV": 0.06, "layer_work_function_eV": 4.63, "layer_magnetic_order": "none", "layer_thickness_between_outermost_nuclei_Å": 4.15, "layer_strain_when_freed_percent": {"least": -0.4, "greatest": 0.1}, "layer_spacing_in_the_crystal_Å": 7.19, "shortest_contact_between_layers_Å": 4.06}, "structure": {"free_layer": {"layer_group_in_its_standard_setting": "p2_1/m11", "cell": {"a": 3.484, "b": 6.281, "gamma": 90.0}, "columns": ["element", "x", "y", "height_Å"], "atoms": [["W", 0.25, 0.8217, -0.1], ["W", 0.75, 0.1783, 0.1], ["Te", 0.75, 0.9191, -2.073], ["Te", 0.25, 0.4272, -1.468], ["Te", 0.75, 0.5728, 1.468], ["Te", 0.25, 0.0809, 2.073]], "relaxed_in": "r²SCAN+rVV10"}, "bulk_crystal": {"cell": {"a": 6.277, "b": 3.5, "c": 14.393, "beta": 91.55}, "sites": [["W", "2e", 0.1781, 0.25, 0.0075], ["W", "2e", 0.6772, 0.25, 0.4927], ["Te", "2e", 0.0673, 0.25, 0.3988], ["Te", "2e", 0.4287, 0.25, 0.6445], ["Te", "2e", 0.5804, 0.25, 0.1011], ["Te", "2e", 0.9118, 0.25, 0.8555]], "relaxed_in": "r²SCAN+rVV10", "starting_structure": "a calculated one from the Alexandria database"}}, "ground_state": {"method": "r²SCAN+rVV10", "program": "dft", "energy_above_hull_meV_per_atom": 0, "magnetic_order": "none"}, "notes_on_the_results": {"notes": ["The layer's bands overlap only slightly, and the method makes gaps too narrow, so the real layer may have one.", "The remaining notes are on the crystal's structure and ground state.", "The ground state's bands, in r²SCAN+rVV10, touch or overlap only slightly, and that functional can close a real gap."]}, "run_times": {"this_property": ["r²SCAN+rVV10 single point, 11 runs: from 14 s (6 atoms, 144 k-points, spin-polarised, cell with vacuum) to 62 s (12 atoms, 720 k-points) on 16 vCPUs (AMD EPYC), summing to 6.7 min.", "r²SCAN+rVV10 single point, 3 runs (6 atoms, 144 k-points, cell with vacuum): 17 to 18 s each on 4 vCPUs (AMD EPYC), summing to 52 s.", "r²SCAN+rVV10 relaxation in a fixed cell, 8 runs (6 atoms, 144 k-points, cell with vacuum): from 12 s to 15 s (both of those: 4 steps) on 16 vCPUs (AMD EPYC), summing to 1.8 min.", "r²SCAN+rVV10 single point with band energies, 3 runs (6 atoms, 144 k-points, cell with vacuum): from 10 s (bands at 27 k-points) to 12 s (bands at 46 k-points) on 16 vCPUs (AMD EPYC), summing to 34 s.", "Together these used 2.5 vCPU-hours."]}}